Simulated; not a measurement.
{"formula": "NiC2O4", "space_group": "P2_1/c", "property": "Raman spectrum", "method": {"name": "harmonic modes at Γ, from force constants by displacements in r²SCAN+U, and Raman tensors by perturbation theory in PBEsol, with Placzek's formula for a powder's areas at 532 nm and 300 K, off resonance", "program": "The DFT code, with our own scripts for the modes, their symmetries and their areas", "known_error": "In our tests on 11 magnets with a gap, ten of them with a U, half of 62 measured Raman lines were met within 1.2%, and nine in ten within 3.8%."}, "notes": ["Strongest means of largest area. Widths aren't calculated, and a narrow line may stand taller.", "At third order the DFT code takes a magnet only in a GGA without a U, whose gap is usually far too narrow, and the response may then be several times too large. So the lines' areas, the permittivity and any longitudinal frequency are unsettled, and nothing that rests on them counts as a value.", "Only a few kinds of bond are examined in naming a mode's motion, so it may also stretch others.", "Scattering by magnons is left out.", "The remaining notes are on the crystal's structure and ground state.", "In our tests on oxides of divalent Mn or Ni, the gap in r²SCAN with a U was mostly too narrow, by up to 1.8 eV.", "r²SCAN+U can choose the wrong magnetic order, or give one to a crystal that really has none."], "caution": "Some of these results are doubtful; see the notes after them.", "structure": {"cell": {"a": 5.306, "b": 4.984, "c": 6.007, "beta": 119.98}, "sites": [["Ni", "2a", 0, 0, 0], ["C", "4e", 0.4547, 0.122, 0.91], ["O", "4e", 0.197, 0.2074, 0.8194], ["O", "4e", 0.3572, 0.7195, 0.6331]], "relaxed_in": "r²SCAN+U (U = 2.4 eV on Ni)", "starting_structure": "a calculated one from the Materials Project"}, "values": {"lines_allowed_by_symmetry": 18, "strongest_line_cm-1": null, "strongest_line_percent_of_area": null, "strongest_line_efficiency_1e-9_per_cm_per_sr": null, "total_efficiency_1e-9_per_cm_per_sr": null, "lines": [{"frequency_cm-1": 112, "symmetry": "Ag", "area_percent_of_strongest": null, "kinetic_energy_and_motion": "O 89%; turns C₂O₄ groups"}, {"frequency_cm-1": 241, "symmetry": "Bg", "area_percent_of_strongest": null, "kinetic_energy_and_motion": "O 98%; turns C₂O₄ groups"}, {"frequency_cm-1": 245, "symmetry": "Ag", "area_percent_of_strongest": null, "kinetic_energy_and_motion": "O 100%; turns C₂O₄ groups"}, {"frequency_cm-1": 265, "symmetry": "Bg", "area_percent_of_strongest": null, "kinetic_energy_and_motion": "O 89%; turns C₂O₄ groups"}, {"frequency_cm-1": 318, "symmetry": "Bg", "area_percent_of_strongest": null, "kinetic_energy_and_motion": "O 92%; turns C₂O₄ groups"}, {"frequency_cm-1": 319, "symmetry": "Ag", "area_percent_of_strongest": null, "kinetic_energy_and_motion": "O 92%; turns C₂O₄ groups"}, {"frequency_cm-1": 541, "symmetry": "Ag", "area_percent_of_strongest": null, "kinetic_energy_and_motion": "O 90%; bends C₂O₄ groups"}, {"frequency_cm-1": 589, "symmetry": "Bg", "area_percent_of_strongest": null, "kinetic_energy_and_motion": "O 90%; bends C₂O₄ groups"}, {"frequency_cm-1": 627, "symmetry": "Ag", "area_percent_of_strongest": null, "kinetic_energy_and_motion": "O 86%; bends C₂O₄ groups"}, {"frequency_cm-1": 633, "symmetry": "Bg", "area_percent_of_strongest": null, "kinetic_energy_and_motion": "O 85%, C 15%; bends C₂O₄ groups"}, {"frequency_cm-1": 808, "symmetry": "Ag", "area_percent_of_strongest": null, "kinetic_energy_and_motion": "C 88%; bends C₂O₄ groups"}, {"frequency_cm-1": 814, "symmetry": "Bg", "area_percent_of_strongest": null, "kinetic_energy_and_motion": "C 86%; bends C₂O₄ groups"}, {"frequency_cm-1": 927, "symmetry": "Bg", "area_percent_of_strongest": null, "kinetic_energy_and_motion": "O 78%, C 22%; stretches C–C"}, {"frequency_cm-1": 929, "symmetry": "Ag", "area_percent_of_strongest": null, "kinetic_energy_and_motion": "O 78%, C 22%; stretches C–C"}, {"frequency_cm-1": 1468, "symmetry": "Bg", "area_percent_of_strongest": null, "kinetic_energy_and_motion": "C 70%, O 30%; stretches C–O"}, {"frequency_cm-1": 1491, "symmetry": "Ag", "area_percent_of_strongest": null, "kinetic_energy_and_motion": "C 69%, O 31%; stretches C–O symmetrically"}, {"frequency_cm-1": 1622, "symmetry": "Ag", "area_percent_of_strongest": null, "kinetic_energy_and_motion": "C 77%, O 23%; stretches C–O antisymmetrically"}, {"frequency_cm-1": 1643, "symmetry": "Bg", "area_percent_of_strongest": null, "kinetic_energy_and_motion": "C 75%, O 25%; stretches C–O antisymmetrically"}], "optical_modes_by_where_symmetry_allows_them": {"Raman": "9Ag + 9Bg", "infrared": "11Au + 10Bu"}, "mean_electronic_permittivity_in_PBEsol": null}, "ground_state": {"method": "r²SCAN+U", "program": "dft", "energy_above_hull_meV_per_atom": 88, "magnetic_order": "antiferromagnetic"}, "notes_on_the_results": {"notes": ["By the unsettled areas, the line of largest area, at 319 cm⁻¹ and of symmetry Ag, has an efficiency of 450 × 10⁻⁹ per cm and steradian, and 17% of the area of all the lines. Together, they have 2641 × 10⁻⁹ per cm and steradian.", "The line at 929 cm⁻¹ is 83% as strong as the strongest, so a small error could make them change places.", "A spectrum might not resolve the strongest and the line at 317.8 cm⁻¹. As one line, they would have an efficiency of 642 × 10⁻⁹ per cm and steradian, but only vibrations that symmetry makes equal count as one line here.", "In the vibration at 319 cm⁻¹, with the largest move of an atom taken as 0.1 Å, the first-order changes of length include −0.08 to +0.10 Å for Ni–O (1.98 to 2.21 Å long, and changing most at 2.11).", "For the three strongest lines by the unsettled areas, the sites with at least 15% of the kinetic energy are: O1 (56%) and O2 (36%) in the Ag line at 319 cm⁻¹; O2 (40%), O1 (38%) and C (22%) in the Ag line at 929 cm⁻¹; C (70%) and O1 (22%) in the Bg line at 1468 cm⁻¹. An element's sites are numbered in the structure's order.", "With a least direct gap of only 1.20 eV in PBEsol, the Raman strengths are rough, and in our test a gap of 1.2 eV gave ZnO the wrong strongest line. They grow fast as a gap narrows, so any error in the gap shows in them, and a laser of 2.33 eV that is near the real gap, or above it, gives other strengths, by resonance.", "A separate calculation of its harmonic spectrum, by frozen waves, found no imaginary mode at its own wavevectors."]}, "run_times": {"this_property": ["r²SCAN+U finite-difference Γ-point phonons with their ground state (28 atoms, 36 k-points, spin-polarised): 25 min on 16 vCPUs (AMD EPYC).", "PBEsol single point (28 atoms, 36 k-points, spin-polarised): 12 s on 4 vCPUs (Intel Xeon).", "PBEsol single point (28 atoms, 150 k-points, spin-polarised): 11 s on 16 vCPUs (AMD EPYC).", "PBEsol DFPT Raman tensors and χ⁽²⁾ with their ground state (28 atoms, 60 k-points, 192-point k-mesh for the field's response in a reduced basis, spin-polarised): 46 min on 16 vCPUs (AMD EPYC).", "PBEsol single point with band energies, 3 runs (28 atoms, 150 k-points, spin-polarised): from 15 s (bands at 10 k-points) to 26 s (bands at 94 k-points) on 16 vCPUs (AMD EPYC), summing to 57 s.", "Together these used 19 vCPU-hours."]}}